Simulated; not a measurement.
{"formula": "WMn4Al3", "space_group": "P4/mmm", "property": "electric field gradients and quadrupole couplings", "method": {"name": "r²SCAN", "program": "dft", "known_error": "In our tests on 74 crystals, none a known magnet or with a U, 83 quadrupole couplings lay typically 10% from the measured ones, but small ones can be far off, and in four salts with nearly degenerate d orbitals Fe's Mössbauer splittings were mostly 1.6 to 3 times too large."}, "notes": ["The gradients are for atoms at rest. Vzz is the tensor's principal value of largest size. A coupling is the size of eQVzz/h, for the isotope's tabulated quadrupole moment Q (Stone, IAEA, INDC(NDS)-0833, 2021). A site's number counts its element's sites in the structure's order.", "Spin–orbit coupling is left out, which can move the gradients at and beside W. In our tests it moved some heavy elements' by next to nothing, and Bi's in Bi₂Se₃ by over half.", "We haven't compared a gradient at W with measurement, so the known error doesn't cover it.", "The gradients are those of the magnetic state, whose order, uneven filling of the orbitals or slight distortion can give a site a gradient or an asymmetry that the structure's symmetry forbids. Where it makes a site's atoms differ, the largest is given. An NQR line leaves out the hyperfine field of that order, which would split it.", "The remaining notes are on the crystal's structure and ground state.", "r²SCAN can give a metal moments that are too large, or that the real one lacks, and can choose the wrong order.", "r²SCAN's large moments on Mn made several metals' volumes over 5% too large in our tests."], "caution": "Some of these results are doubtful; see the notes after them.", "values": {"sites": {"W": {"Vzz_1e21_V_per_m2": 5.36, "asymmetry": 0.0}, "Mn1": {"Vzz_1e21_V_per_m2": -0.66, "asymmetry": 0.0, "isotope": "55Mn", "quadrupole_coupling_size_MHz": 5.27, "highest_NQR_line_MHz": 1.58}, "Mn2": {"Vzz_1e21_V_per_m2": 1.06, "asymmetry": 0.0, "isotope": "55Mn", "quadrupole_coupling_size_MHz": 8.46, "highest_NQR_line_MHz": 2.54}, "Al1": {"Vzz_1e21_V_per_m2": 0.22, "asymmetry": 0.0, "Vzz_axis": "along c", "isotope": "27Al", "quadrupole_coupling_size_MHz": 0.769, "highest_NQR_line_MHz": 0.231}, "Al2": {"Vzz_1e21_V_per_m2": -0.36, "asymmetry": 0.0, "Vzz_axis": "along c", "isotope": "27Al", "quadrupole_coupling_size_MHz": 1.27, "highest_NQR_line_MHz": 0.382}}}, "structure": {"cell": {"a": 2.959, "c": 12.08}, "sites": [["W", "1a", 0, 0, 0], ["Mn", "2h", 0.5, 0.5, 0.1194], ["Mn", "2h", 0.5, 0.5, 0.369], ["Al", "1b", 0, 0, 0.5], ["Al", "2g", 0, 0, 0.234]], "relaxed_in": "r²SCAN", "starting_structure": "a calculated one from the Alexandria database"}, "ground_state": {"method": "r²SCAN", "program": "dft", "energy_above_hull_meV_per_atom": 101, "magnetic_order": "antiferromagnetic"}, "notes_on_the_results": {"notes": ["By Löwdin's projections, Al1's p orbital along the axis of Vzz holds 0.86 electrons, and the two across it 0.86 each on average; Al2's p orbital along the axis of Vzz holds 0.89 electrons, and the two across it 0.83 each on average. These counts move charge from anions to cations, so they compare only between sites with like neighbours, and to about 0.03 electron. In our tests an imbalance of under 0.2 electron followed the gradient poorly.", "At W, Mn1 and Mn2, a coarser mesh of k-points may change the gradient by up to a quarter, or by 0.04 × 10²¹ V/m² where it is small."]}, "run_times": {"this_property": ["r²SCAN single point with electric field gradients, 2 runs (8 atoms, spin-polarised): 59 s (1,800 k-points) and 1.8 min (3,920 k-points) on 16 vCPUs (AMD EPYC).", "r²SCAN single point (8 atoms, 864 k-points, spin-polarised): 1.7 min on 4 vCPUs (AMD EPYC).", "Together these used 51 vCPU-minutes."]}}